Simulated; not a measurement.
{"subject": "A step of wet etching: the Si–N bond of Si(CH₃)₃–NHSiH₃, attacked in water by water, with 3 further water molecules", "context": "The cluster is a free molecule that stands for one site of SiCN, with no lattice to hold it. The etchant is met in rinses and every aqueous bath. Clusters and etchants are crossed systematically, so this needn't be a workable etch, and one step's rate isn't a film's etch rate.", "cluster_smiles": "C[Si:1](C)(C)[NH:2][SiH3]", "etchant_smiles": "[OH2:3]", "numbered_atoms": "1 is the centre, 2 leaves it, and 3 or an atom like it attacks. Protons on N, O, S and halogens are free to move, so the names are of the starting forms.", "total_charge": 0, "method": {"search": "A learned potential (OrbMol-v2), with a correction for the solvent that we fitted to DFT, searched at random for the complexes, intermediates and saddles, with protons passing directly or by way of the other molecules. It kept only paths on which the named etchant breaks the named bond, though a water may bind the centre too, and which leave the cluster's other bonds whole. So an attack by another of the molecules, on another bond or on a capping group may be faster. Most of that search ran on a quicker network that we taught to copy the potential, which then refined the lowest. All structures are closed shells, so no path by way of radicals, or of the solid's own electrons and holes, was searched.", "structures_and_vibrations": "B3LYP-D4 in PySCF, in a C-PCM continuum of water with SMD's radii (but at least 2 Å for metals), then converged the lowest candidates, followed each saddle downhill to both its ends by relaxations in short steps, and gave the vibrations, by differences of its forces. Its basis is def2-SVP on H to F, and def2-TZVP on heavier atoms without the main groups' f functions, with diffuse functions on N, chalcogens and halogens. Every structure, vibration and energy here is from DFT or beyond. ", "energies": "Final energies are single points by PySCF, in the def2-TZVPD basis with density fitting, in SMD's continuum of water at 25 °C, with SMD18's radii for Br and I and at least 2 Å for each metal. Elements past Kr have def2's scalar-relativistic core potentials, and there is no other relativity, no spin–orbit coupling and no counterpoise correction. The second continuum is C-PCM, with 1.2 times the van der Waals radii (1.32 Å for H, and at least 2.4 Å for metals) and no surface tensions. The values in a vacuum are on the same structures. There most ions with two or more negative charges don't bind their last electrons, which only the basis holds in. CCSD(T) is a composite estimate of its basis limit in a vacuum, with ωB97M-V's solvation energy added: Hartree–Fock in quadruple zeta, MP2's correlation extrapolated from triple and quadruple zeta (both by PySCF), and Psi4's DLPNO-CCSD(T) less its local MP2 in triple zeta, with its normal cut-offs, but for a tight one on pairs and looser ones on triples. The bases are jun-cc-pV(n+d)Z for H, B to F and Al to Cl, cc-pwCVnZ for the d block, and aug-cc-pwCVnZ less its highest diffuse shell for the heavier p block, with core potentials from Cu on. The d block's outer cores and the heavier p block's d shells are correlated, and other cores are frozen. On 14 small reactions of ours, the local approximation was 0.014 eV (0.6% of their mean size) from canonical CCSD(T) on average, and at most 0.04 eV (3%), and bound every complex a little too weakly.", "charges_and_bond_orders": "Charges, Wiberg's bond orders (both in intrinsic atomic orbitals) and frontier levels are ωB97M-V's in SMD. Atoms are numbered by their lines in that point's own structure, and angles are in degrees.", "free_energies": "A free energy adds to each method's energy the zero-point and thermal terms of a rigid rotor and harmonic oscillator, with Grimme's free-rotor entropy for soft modes, at 1 mol/L. Each state is the lowest arrangement that was found for it, with no symmetry number or entropy of conformers, so values are for one bond. Changes of conformer and of hydrogen bonds, the moves of protons away from an intermediate's centre or within the reactants' and products' complexes, and a metal's uptake of water are all taken to be fast.", "barriers_and_rates": "The barrier is the largest rise in free energy along the path, from the separate reactants, their complex, or any intermediate that is reached before that rise's top. B3LYP-D4, with estimated thermal terms, judges which minima off the path are so reached. But where such a minimum seemed deep enough to raise the barrier, and its way in lay within about 30 kJ/mol of that top, ωB97M-V at 25 °C settles it for all methods. Every method's barrier is along the path that is lowest by ωB97M-V, which needn't be its own lowest. Rates are Eyring's, with no tunnelling or recrossing. The continuum is that of pure water at 25 °C at every temperature, which is a rough stand-in for a hot or concentrated bath, and its own entropy is counted in the energy. Bringing molecules together costs a gas's entropy here, so a barrier from the separate reactants probably grows too fast with temperature, by roughly 15 kJ/mol in 100 K, and these rates give no reliable activation energy."}, "known_errors": "These calculations missed their check against measurements, in every method. On 31 measured rates of molecules in water, ωB97M-V's barriers are 13 kJ/mol (17%) off on average, which is over a hundredfold in rate. It orders 49 of 53 clearly different pairs of molecules' rates rightly, but its differences are about as far off as the measured ones are large. Against 19 etch rates of Si, Ge and their compounds, each taken as one site's barrier, it's 27 kJ/mol (30%) off, and orders only 16 of 21 clear pairs rightly, so it doesn't predict selectivities. Its 22 activation energies are 30 kJ/mol (51%) too low on average. No molecule tested an oxidation, fluoride's attack on Si, or any bond of Si or Ge but Si–O, and nothing tested HfO₂, ZrO₂, a low-k film or any III–V compound but AlN. For Si–N bonds, ωB97M-V's barriers are 38 kJ/mol (40%) too low on average against six etch rates of silicon nitride, and they wrongly make it faster than silica in dilute HF. In our own tests, three new searches in place of the one, with an earlier and less thorough way of following them up, moved 102 barriers by 4 kJ/mol (6%) on average, 13 of them by over 10, and by at most 26. Converging and vibrating the structures again in a triple-zeta basis on every atom moved 21 smaller cases' barriers by 1.2 kJ/mol (1.4%) on average, and by at most 4. The forces leave out the grid's response. Adding it, on a finer grid, moved 34 structures' free energies by 0.3 kJ/mol on average (0.4% of a typical barrier), and by at most 3.", "separate_reactants": {"about": "The zero of every level is the cluster alone at 1 mol/L, and the etchant together with its waters at 13.8 mol/L, which is pure water's 55.3 shared among such clusters, each in the continuum.", "cluster": {"centre": "Si2", "centre's_charge": 1.53, "centre's_neighbours": [{"atoms": "Si2–N5", "group": "NH(Si), which leaves", "length_ang": 1.749, "bond_order": 0.78, "charge": -1.18, "hydrogen_bonds_accepted": 0}, {"atoms": "Si2–C1", "group": "CH₃", "length_ang": 1.871, "bond_order": 0.82, "charge": -0.91, "angle_from_the_leaving_atom": 110}, {"atoms": "Si2–C3", "group": "CH₃", "length_ang": 1.872, "bond_order": 0.82, "charge": -0.91, "angle_from_the_leaving_atom": 110}, {"atoms": "Si2–C4", "group": "CH₃", "length_ang": 1.87, "bond_order": 0.84, "charge": -0.91, "angle_from_the_leaving_atom": 107}], "highest_filled_eV": -9.234, "lowest_empty_eV": 1.017}, "etchant_with_its_waters": {"molecules": "4 H₂O", "highest_filled_eV": -11.552}}, "mechanism": "direct: no adduct of the new group was found to lie on the path", "lowest_path_found": [{"point": "the reactants' complex", "molecules": "Si₂C₃H₁₃N + 4 H₂O", "free_energy_at_25_C_kJ_per_mol": {"ωB97M-V": 19.5, "PBE0-D3(BJ)": 15.8, "r²SCAN-D4": 16.2, "LC-ωPBE-D3(BJ)": 18.4, "ωB97M-V in C-PCM": 24.8}, "energy_without_thermal_terms_by_ωB97M-V_kJ_per_mol": -27.2, "centre": "Si2", "centre's_charge": 1.51, "centre's_neighbours": [{"atoms": "Si2–N5", "group": "NH(Si), which leaves", "length_ang": 1.768, "bond_order": 0.75, "charge": -1.16, "hydrogen_bonds_accepted": 1}, {"atoms": "Si2–C1", "group": "CH₃", "length_ang": 1.867, "bond_order": 0.84, "charge": -0.9, "angle_from_the_leaving_atom": 108}, {"atoms": "Si2–C3", "group": "CH₃", "length_ang": 1.871, "bond_order": 0.83, "charge": -0.9, "angle_from_the_leaving_atom": 111}, {"atoms": "Si2–C4", "group": "CH₃", "length_ang": 1.867, "bond_order": 0.85, "charge": -0.89, "angle_from_the_leaving_atom": 107}]}, {"point": "saddle 1", "what": "Between the two ends of its descents, Si2–O10 forms, Si2–N5 breaks and H31 moves from O10 to O9.", "unstable_mode_per_cm": "101i", "that_mode_mostly_changes": ["Si2–O10"], "free_energy_at_25_C_kJ_per_mol": {"ωB97M-V": 120.8, "PBE0-D3(BJ)": 121.7, "r²SCAN-D4": 115.9, "LC-ωPBE-D3(BJ)": 121.2, "ωB97M-V in C-PCM": 134.1}, "energy_without_thermal_terms_by_ωB97M-V_kJ_per_mol": 69.6, "centre": "Si2", "centre's_charge": 1.46, "centre's_neighbours": [{"atoms": "Si2–N5", "group": "NH₂(Si), which leaves", "length_ang": 1.949, "bond_order": 0.5, "charge": -0.93, "hydrogen_bonds_accepted": 0}, {"atoms": "Si2–C1", "group": "CH₃", "length_ang": 1.87, "bond_order": 0.88, "charge": -0.87, "angle_from_the_leaving_atom": 96}, {"atoms": "Si2–C3", "group": "CH₃", "length_ang": 1.863, "bond_order": 0.88, "charge": -0.88, "angle_from_the_leaving_atom": 100}, {"atoms": "Si2–C4", "group": "CH₃", "length_ang": 1.869, "bond_order": 0.88, "charge": -0.87, "angle_from_the_leaving_atom": 95}, {"atoms": "Si2–O10", "group": "OH₂", "length_ang": 2.503, "bond_order": 0.15, "charge": -0.81, "hydrogen_bonds_accepted": 0, "angle_from_the_leaving_atom": 173}], "other_changing_bonds": [{"atoms": "O9–H31", "length_ang": 1.521, "bond_order": 0.22}, {"atoms": "O10–H31", "length_ang": 1.04, "bond_order": 0.64}]}, {"point": "the products' complex", "molecules": "SiC₃H₁₀O + SiH₅N + 3 H₂O", "free_energy_at_25_C_kJ_per_mol": {"ωB97M-V": -12.0, "PBE0-D3(BJ)": -14.2, "r²SCAN-D4": -17.2, "LC-ωPBE-D3(BJ)": -11.8, "ωB97M-V in C-PCM": -10.9}, "energy_without_thermal_terms_by_ωB97M-V_kJ_per_mol": -55.2, "centre": "Si2", "centre's_charge": 1.58, "centre's_neighbours": [{"atoms": "Si2–N5", "group": "NH₂(Si), which leaves", "length_ang": 3.819, "bond_order": 0, "charge": -1.0, "hydrogen_bonds_accepted": 1}, {"atoms": "Si2–C1", "group": "CH₃", "length_ang": 1.867, "bond_order": 0.82, "charge": -0.91}, {"atoms": "Si2–C3", "group": "CH₃", "length_ang": 1.866, "bond_order": 0.83, "charge": -0.91}, {"atoms": "Si2–C4", "group": "CH₃", "length_ang": 1.863, "bond_order": 0.85, "charge": -0.9}, {"atoms": "Si2–O8", "group": "OH", "length_ang": 1.684, "bond_order": 0.71, "charge": -0.86, "hydrogen_bonds_accepted": 2}], "imaginary_modes_counted_as_real_per_cm": ["18i"]}], "barrier": {"at_25_C_kJ_per_mol": {"ωB97M-V": 120.8, "PBE0-D3(BJ)": 121.7, "r²SCAN-D4": 115.9, "LC-ωPBE-D3(BJ)": 121.2, "ωB97M-V in C-PCM": 134.1}, "range_over_the_methods_kJ_per_mol": 18.2, "that_range_as_percent_of_ωB97M-V's_barrier": 15, "by_ωB97M-V_it_runs": "from the separate reactants to saddle 1", "its_parts_by_ωB97M-V_kJ_per_mol": {"energy_in_a_vacuum": 129.2, "the_continuum": -59.6, "zero_point_energy": 5.3, "thermal_enthalpy": -1.3, "minus_T_times_entropy": 47.1}, "the_same_rise_by_the_structures'_B3LYP-D4_kJ_per_mol": 121.2}, "rates": [{"celsius": 25, "barrier_by_ωB97M-V_kJ_per_mol": 120.8, "log10_of_the_rate_per_second_in_pure_water": {"ωB97M-V": -8.4, "PBE0-D3(BJ)": -8.5, "r²SCAN-D4": -7.5, "LC-ωPBE-D3(BJ)": -8.4, "ωB97M-V in C-PCM": -10.7}}, {"celsius": 80, "barrier_by_ωB97M-V_kJ_per_mol": 130.1, "log10_of_the_rate_per_second_in_pure_water": {"ωB97M-V": -6.4, "PBE0-D3(BJ)": -6.5, "r²SCAN-D4": -5.7, "LC-ωPBE-D3(BJ)": -6.4, "ωB97M-V in C-PCM": -8.3}}, {"celsius": 160, "barrier_by_ωB97M-V_kJ_per_mol": 143.9, "log10_of_the_rate_per_second_in_pure_water": {"ωB97M-V": -4.4, "PBE0-D3(BJ)": -4.5, "r²SCAN-D4": -3.8, "LC-ωPBE-D3(BJ)": -4.4, "ωB97M-V in C-PCM": -6.0}}], "net_reaction": {"about": "That bond's reaction with the neutral reagent, between separate molecules in the continuum with no explicit water, each at 1 mol/L but for water, which is pure. Against eight measured equilibria, ωB97M-V's net reactions are 28 kJ/mol (109%) too favourable for the four in which HF replaces a borate's OH, and 6 (47%) off on average for the rest.", "smiles": "C[Si](C)(C)N[SiH3] + O >> C[Si](C)(C)O + N[SiH3]", "free_energy_at_25_C_kJ_per_mol": {"ωB97M-V": -39.5, "PBE0-D3(BJ)": -35.5, "r²SCAN-D4": -41.7, "LC-ωPBE-D3(BJ)": -34.5, "CCSD(T)": -37.3, "ωB97M-V in C-PCM": -43.5}, "energy_without_thermal_terms_by_ωB97M-V_kJ_per_mol": -25.6}, "other_saddles_or_held_points": {"about": "These are the structures' own B3LYP-D4 energies, with no thermal terms, above the reactants' complex. None is on the paths above.", "list": [{"between": ["the products' complex", "an adduct"], "is_a_saddle": true, "energy_kJ_per_mol": 105.0, "changing_bonds_ang": ["Si–N 2.15", "Si–O 1.84"]}, {"between": ["the reactants' complex", "an adduct"], "is_a_saddle": true, "energy_kJ_per_mol": 107.0, "changing_bonds_ang": ["Si–O 2.26"]}]}, "starts_in_the_search": 10074, "series": ["Si–NHSiH₃, with NH₂ or CH₃ on the centre, in which what changes is the number of CH₃ groups on the centre", "Si(CH₃)₃–NHSiH₃ with each etchant"], "structures_ang": {"the separate cluster": ["C 1.220 1.126 -1.463", "Si 0.318 -0.114 -0.391", "C 1.239 -1.742 -0.429", "C -1.441 -0.344 -0.982", "N 0.229 0.483 1.251", "Si -1.137 0.736 2.265", "H 2.236 1.312 -1.075", "H 1.318 0.758 -2.498", "H 0.686 2.090 -1.490", "H 1.328 -2.123 -1.461", "H 2.259 -1.625 -0.025", "H 0.721 -2.505 0.175", "H -1.993 -1.062 -0.353", "H -1.440 -0.737 -2.013", "H -1.998 0.608 -0.987", "H 1.128 0.674 1.697", "H -2.109 1.698 1.678", "H -1.903 -0.513 2.536", "H -0.661 1.278 3.564"], "the reactants' complex": ["C 1.003 1.196 0.108", "Si 1.531 -0.592 0.017", "C 3.211 -0.798 0.815", "C 1.570 -1.205 -1.746", "N 0.319 -1.565 0.861", "Si -0.131 -1.430 2.533", "O -1.668 0.734 -2.677", "O -2.793 1.366 1.006", "O -2.300 2.959 -1.175", "O -2.178 -0.861 -0.444", "H 0.012 1.342 -0.347", "H 0.959 1.553 1.150", "H 1.727 1.829 -0.433", "H 3.535 -1.852 0.789", "H 3.972 -0.194 0.291", "H 3.191 -0.474 1.869", "H 0.586 -1.094 -2.228", "H 1.853 -2.270 -1.787", "H 2.307 -0.636 -2.337", "H 0.317 -2.536 0.535", "H 0.815 -2.114 3.457", "H -1.473 -2.029 2.743", "H -0.168 0.007 2.891", "H -1.542 3.527 -0.971", "H -0.718 0.731 -2.869", "H -3.723 1.334 1.274", "H -2.627 0.508 0.535", "H -2.489 2.470 -0.334", "H -1.831 1.586 -2.203", "H -1.955 -0.379 -1.275", "H -1.310 -1.113 -0.050"], "saddle 1": ["C 1.551 0.018 -0.955", "Si 0.480 -0.585 0.454", "C 1.256 -1.904 1.516", "C -0.909 0.410 1.210", "N -0.693 -1.694 -0.639", "Si -2.082 -2.611 0.063", "O -0.607 2.836 -1.400", "O -1.606 0.455 -2.286", "O 0.990 3.202 0.570", "O 1.855 1.084 1.714", "H 1.461 -0.641 -1.833", "H 1.278 1.036 -1.262", "H 2.607 0.031 -0.647", "H 1.520 -2.780 0.900", "H 2.172 -1.536 1.999", "H 0.563 -2.241 2.304", "H -0.560 1.238 1.837", "H -1.513 -0.255 1.851", "H -1.572 0.817 0.433", "H -0.095 -2.337 -1.175", "H -2.447 -3.671 -0.900", "H -1.648 -3.187 1.350", "H -3.183 -1.647 0.241", "H -1.061 -1.013 -1.347", "H -1.301 3.503 -1.302", "H -1.323 0.403 -3.211", "H -1.228 1.310 -1.949", "H 1.696 3.810 0.309", "H 0.042 2.991 -0.603", "H 2.795 0.986 1.507", "H 1.562 1.969 1.252"], "the products' complex": ["C 0.433 -2.477 -0.173", "Si -0.823 -1.103 -0.317", "C -2.176 -1.309 0.952", "C -1.495 -0.992 -2.050", "N 0.641 0.959 2.545", "Si 1.513 -0.347 3.312", "O 1.975 0.978 -1.774", "O -0.055 0.372 -0.047", "O 0.765 3.131 -2.972", "O -1.271 2.700 -1.043", "H 0.866 -2.521 0.839", "H -0.036 -3.453 -0.382", "H 1.257 -2.334 -0.892", "H -1.759 -1.312 1.972", "H -2.708 -2.263 0.802", "H -2.912 -0.491 0.883", "H -1.989 -1.936 -2.335", "H -2.233 -0.179 -2.140", "H -0.685 -0.801 -2.774", "H 0.214 0.582 0.900", "H 2.703 -0.640 2.479", "H 0.609 -1.520 3.350", "H 1.964 -0.047 4.697", "H 1.286 0.750 -1.101", "H 2.767 1.201 -1.262", "H -0.259 1.191 2.974", "H -0.895 1.878 -0.659", "H 1.166 1.832 2.444", "H 0.512 2.865 -3.868", "H -0.637 2.927 -1.757", "H 1.266 2.359 -2.606"]}, "run_times": ["search by a learned potential (OrbMol-v2) plus a model of solvation (31 atoms): 1,029 s on 32 vCPUs (AMD EPYC).", "convergence of saddles, with the descents to their ends, by B3LYP-D4 in C-PCM water, in PySCF, 5 runs (31 atoms): 558 to 6,629 s each on 8 vCPUs (AMD EPYC).", "relaxation of the lowest candidates by B3LYP-D4 in C-PCM water, in PySCF, 2 runs (31 atoms): 557 to 710 s each on 8 vCPUs (AMD EPYC, Intel Xeon).", "vibrations by B3LYP-D4 in C-PCM water, in PySCF, 4 runs (19 to 31 atoms): 231 to 1,013 s each on 16 vCPUs (AMD EPYC).", "search by a learned potential (OrbMol-v2) plus a model of solvation, 3 runs (12 to 19 atoms): 20 to 287 s each on 16 vCPUs (AMD EPYC, Intel Xeon).", "relaxation of the lowest candidates by B3LYP-D4 in C-PCM water, in PySCF, 5 runs (3 to 19 atoms): 17 to 205 s each on 4 vCPUs (AMD EPYC).", "vibrations by B3LYP-D4 in C-PCM water, in PySCF, 4 runs (3 to 15 atoms): 7 to 264 s each on 4 vCPUs (AMD EPYC, Intel Xeon).", "search by a learned potential (OrbMol-v2) plus a model of solvation, 2 runs (3 to 7 atoms): 10 to 22 s each on 4 vCPUs (AMD EPYC).", "def2-TZVPD single points in PySCF, in four functionals in SMD water, and in ωB97M-V also in C-PCM and a vacuum, 8 runs (3 to 31 atoms): 18 to 1,169 s each on 4 vCPUs (AMD EPYC)."]}